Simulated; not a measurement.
{"formula": "RbPdTeO6", "space_group": "P312", "property": "electric field gradients and quadrupole couplings", "method": {"name": "r²SCAN", "program": "dft", "known_error": "In our tests on 74 crystals, none a known magnet or with a U, 83 quadrupole couplings lay typically 10% from the measured ones, but small ones can be far off, and in four salts with nearly degenerate d orbitals Fe's Mössbauer splittings were mostly 1.6 to 3 times too large."}, "notes": ["The gradients are for atoms at rest. Vzz is the tensor's principal value of largest size. A coupling is the size of eQVzz/h, for the isotope's tabulated quadrupole moment Q (Stone, IAEA, INDC(NDS)-0833, 2021).", "Spin–orbit coupling is left out, which can move the gradients at and beside Te. In our tests it moved some heavy elements' by next to nothing, and Bi's in Bi₂Se₃ by over half.", "The gradients are those of the magnetic state, whose order, uneven filling of the orbitals or slight distortion can give a site a gradient or an asymmetry that the structure's symmetry forbids. Where it makes a site's atoms differ, the largest is given. An NQR line leaves out the hyperfine field of that order, which would split it.", "The remaining notes are on the crystal's structure and ground state.", "Without a U, r²SCAN can turn an insulating oxide or halide with moments into a metal.", "r²SCAN can give a metal moments that are too large, or that the real one lacks, and can choose the wrong order."], "caution": "Some of these results are doubtful; see the notes after them.", "values": {"sites": {"Rb": {"Vzz_1e21_V_per_m2": -7.19, "asymmetry": 0.0, "Vzz_axis": "along c", "isotope": "87Rb", "quadrupole_coupling_size_MHz": 23.2, "highest_NQR_line_MHz": 11.6}, "Pd": {"Vzz_1e21_V_per_m2": null}, "Te": {"Vzz_1e21_V_per_m2": 5.46, "asymmetry": 0.0}, "O": {"Vzz_1e21_V_per_m2": -10.7, "asymmetry": 0.86, "isotope": "17O", "quadrupole_coupling_size_MHz": 6.61, "highest_NQR_line_MHz": 1.79}}}, "structure": {"cell": {"a": 5.177, "c": 6.441}, "sites": [["Rb", "1a", 0, 0, 0], ["Pd", "1d", "1/3", "2/3", 0.5], ["Te", "1f", "2/3", "1/3", 0.5], ["O", "6l", 0.3798, 0.0057, 0.67]], "relaxed_in": "r²SCAN", "starting_structure": "a calculated one from the Alexandria database"}, "ground_state": {"method": "r²SCAN", "program": "dft", "energy_above_hull_meV_per_atom": 85, "magnetic_order": "ferromagnetic", "kind_of_order_is_decided_in_this_method": false}, "notes_on_the_results": {"notes": ["In 10²¹ V/m², Vzz comes out as −5.81 (asymmetry 0.00) at Pd. That isn't given as a value, since it's what is left of large parts that cancel, on which our codes have disagreed.", "At Te and O, a coarser mesh of k-points may change the gradient by up to a quarter, or by 0.04 × 10²¹ V/m² where it is small.", "Where the asymmetry is near 1, Vzz's sign and axis say little.", "The remaining notes are on the crystal's structure and ground state.", "The magnetic order is undecided, since the lowest states are too close to rank with confidence.", "The Pd ions lie on a symmetry axis and, by a rough count from the net moment, may have their d level partly filled. Uniform strains that split it led to no clearly lower state, but no run started from a Jahn–Teller distortion that alternates from ion to ion. So r²SCAN could have missed a gap that needs such a distortion, or an order of the orbitals or charges."]}, "run_times": {"this_property": ["r²SCAN single point with electric field gradients, 2 runs (9 atoms, spin-polarised): 57 s (1,440 k-points) and 1.9 min (3,328 k-points) on 16 vCPUs (Intel Xeon)."]}}